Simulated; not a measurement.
{"step": "Al(C2H5)I* → AlI* + C2H5*", "face": "η₂-CuAl(001)", "about": "Part of a network of reactions for the thermal atomic layer deposition of CuAl on itself. The slab was cut from the crystal at rev-vdW-DF2's lattice (a = 12.064, b = 4.085, c = 6.914 Å), and is 11.3 Å thick, with its lowest 70% of atoms held and Al and Cu outermost. That cell is monoclinic, with β = 124.9°. In rev-vdW-DF2 it had the lowest surface energy of 43 endings of 6 low-index faces that aren't polar, each in its smallest cell, at chemical potentials midway between those of the film's equilibria with its two neighbouring solids. In rev-vdW-DF2's tests of this slab with Cl, CO and an adatom, a finer k-mesh than the energies' moved an energy of adsorption by up to 0.02 eV (1.6%), a wider cell (where the site was the same) by 0.01 eV (1.1%), and more held layers by 0.05 eV (3.6%), where the percentages are of those energies' mean size. The film is taken to be this form of the crystal, though it may grow in another, or be amorphous.", "method": "Plane-wave PAW DFT in our DFT code. rev-vdW-DF2 made the structures and vibrations, from starts that learned potentials proposed, and r²SCAN+rVV10, optB88-vdW and RPBE are single points on those structures. optB88-vdW is close kin to rev-vdW-DF2, so their agreement shows little, and RPBE has no dispersion, so it binds large fragments too weakly. A star marks what is adsorbed. Each fragment is alone in its cell on a clean face, where a film that grows is crowded and rough. Energies are electronic, with no zero-point energy unless they say so. The slab is Al60Cu55, with its lowest 80 atoms held, in a cell of 1.23 nm² by 30 Å, with a dipole correction. Its k-mesh is 2×2 shifted for structures and 3×3 shifted for energies, which are extrapolated from a Gaussian smearing of 0.2 eV. Each energy had a search for lower electronic states. rev-vdW-DF2's also tested for a magnet, and the other methods have spin only where it found one. Wavenumbers are with the slab held still, so by the reduced mass the stretch of a bond to one of its atoms is too low, by up to about half where that atom is much the lighter. Reactants and products are each at their lowest found, and apart, from runs that aren't among those timed here. Atoms count as bonded within 1.22 times the sum of their covalent radii plus 0.1 Å, and hollows of different stacking aren't told apart.", "search": "The learned potential PET-MAD began 18 scans and 40 guesses with the bonds half made, and refined the lowest, which it also tried at 24 other places. Another learned potential climbed from 32 copies of the lowest tops. DFT tried 3 of the lowest paths, and a lower one may exist. Moves between sites and conformers are taken to be faster than the step. One calculator jumped between all these structures, which is the likely cause of any warning on its trajectory's energy.", "known_errors": ["Against 15 barriers of small molecules on Ru, Rh, Ir and NiAl, derived from measurements (three are those of functionals that match molecular beams, one of them RPBE), the mean absolute error was 0.41 eV (46% of the mean size) in rev-vdW-DF2, 0.50 (55%) in r²SCAN+rVV10, 0.35 (39%) in optB88-vdW and 0.16 (18%) in RPBE. On average rev-vdW-DF2 put the 7 from the gas 0.56 eV (77%) too low, the 5 splittings on the surface 0.29 eV (31%) too low and the 3 recombinations 0.28 eV (22%) too high. In rev-vdW-DF2, 29 differences between them of over 0.2 eV (0.87 on average) were 58% off, and 86% had the right sign. So rev-vdW-DF2 missed our pass mark (0.2 eV and 25%, with differences under 50% off and 85% right in sign). RPBE met it. Trends between faces are barely tested. No measured case had a halogen, a precursor or a large ligand, or was on Mo or a silicide.", "In all 26 whole reactions that were checked against tabulated enthalpies (of metal halides, carbonyls and RuO₄), all four methods put the way from the gaseous precursor to the film too far uphill, by a mean 1.6 to 1.9 eV a molecule (47% to 57% of the mean size). Their spread doesn't show this error, and how it's shared among the steps is unknown.", "A random 162 steps were searched again on PET-MAD alone, about three times as hard and from another seed. In rev-vdW-DF2 its top was over 0.1 eV lower (about 14% of a typical barrier) in 24, and that much higher in 11. Only 10 of the lower ones were converged saddles that lead to the products, and those were at most 0.5 eV lower.", "As a test of the program alone, VASP made r²SCAN+rVV10 single points on the same structures for 1099 steps of smaller fragments without spin. Its barriers differed from our DFT code's by a mean 0.004 eV (0.6% of their mean size), and by at most 0.03."], "outcome": "The top is a saddle that was converged on DFT's forces, with a negative curvature along its mode. DFT relaxations from its two sides gave the structures before and after it. Those could stop at 0.05 eV/Å, so either may be a shelf and no true minimum.", "top_above_the_reactants_eV": {"rev-vdW-DF2": 0.67, "r²SCAN+rVV10": 0.7, "optB88-vdW": 0.66, "RPBE": 0.74, "range": "0.08 eV, 12% of their mean size (0.04 eV without RPBE)"}, "reaction_energy_eV": {"rev-vdW-DF2": -0.13, "r²SCAN+rVV10": -0.03, "optB88-vdW": -0.15, "RPBE": -0.01, "range": "0.14 eV, of values near zero (0.12 eV without RPBE)", "signs": "too near zero to tell"}, "rates": {"about": "By transition-state theory, at kT/h over the highest in free energy of the top and the two sides, with no tunnelling, diffusion or count of equivalent paths. Where two fragments meet, a constant is per site, and is to be multiplied by both coverages. The adsorbate's atoms vibrate harmonically on a rigid slab, with imaginary modes and those under 50 cm⁻¹ raised to that, which understates the entropy of what is loosely bound.", "°C": [200, 300, 400], "forward": {"rev-vdW-DF2_zero_point_change_to_the_top_eV": -0.02, "rev-vdW-DF2_prefactor_over_the_top_at_300_°C_per_s": "1.2e+12", "log10_rate_constant_per_s": {"rev-vdW-DF2": [5.2, 6.4, 7.2], "r²SCAN+rVV10": [4.9, 6.1, 7.0], "optB88-vdW": [5.3, 6.5, 7.3], "RPBE": [4.4, 5.7, 6.7], "range": [0.9, 0.8, 0.6], "range_without_RPBE": [0.4, 0.4, 0.3]}}, "backward": {"rev-vdW-DF2_zero_point_change_to_the_top_eV": 0.0, "rev-vdW-DF2_prefactor_over_the_top_at_300_°C_per_s": "2.5e+12", "log10_rate_constant_per_s": {"rev-vdW-DF2": [3.9, 5.4, 6.5], "r²SCAN+rVV10": [4.7, 6.0, 7.0], "optB88-vdW": [3.8, 5.3, 6.4], "RPBE": [4.4, 5.8, 6.8], "range": [0.9, 0.7, 0.6], "range_without_RPBE": [0.9, 0.7, 0.6]}}}, "in_rev-vdW-DF2": {"apart": {"Al(C2H5)I*": "Al to 2 Al and 1 Cu; I to 1 Al", "AlI*": "Al to 3 Al and 2 Cu; I to 1 Al", "C2H5*": "C to 1 Al"}, "along_the_path": {"before": {"eV_against_the_top_on_the_structures_mesh": -0.66, "parting_Al1–C2_Å": 2.0, "bonded": "Al to 3 Al and 2 Cu; I to 1 Al"}, "top": {"eV_against_the_top_on_the_structures_mesh": 0.0, "parting_Al1–C2_Å": 3.55, "bonded": "Al to 2 Al and 2 Cu; C to 1 Al"}, "after": {"eV_against_the_top_on_the_structures_mesh": -0.5, "parting_Al1–C2_Å": 4.55, "bonded": "Al to 3 Al and 1 Cu; C to 1 Al"}}, "at_the_top": {"bonds_to_the_slab_Å": {"Al1–Al(s)": [2.45, 2.63], "Al1–Cu(s)": [2.75, 2.9], "C2–Al(s)": [2.02]}, "own_bonds_Å": {"C2–H3": 1.11, "C2–H4": 1.11, "C2–C5": 1.52, "C5–H6": 1.1, "C5–H7": 1.11, "C5–H8": 1.1, "Al1–I9": 2.54}, "bader_charge_e": -0.93, "bader_charges_e": {"Al1": 0.49, "C2": -0.63, "H3": -0.03, "H4": -0.01, "C5": 0.02, "H6": -0.02, "H7": -0.06, "H8": 0.0, "I9": -0.69}, "work_function_eV": {"clean": 4.09, "with_it": 4.51}, "d_band_centre_of_the_bonded_atoms_when_clean_eV": -3.82, "largest_move_of_a_slab_atom_Å": 0.59, "wavenumbers_cm-1": "53i 14 21 55 81 84 117 213 220 228 377 429 553 877 917 992 1137 1199 1339 1377 1423 1439 2855 2883 2918 2937 2965", "structure_Å": "Al1 0.00 0.00 1.36; C2 3.33 -0.78 2.32; H3 2.47 -0.25 2.77; H4 4.22 -0.25 2.70; C5 3.35 -2.23 2.78; H6 2.42 -2.76 2.50; H7 4.20 -2.79 2.34; H8 3.46 -2.33 3.88; I9 -0.72 1.18 3.49; Cu(s) 1.36 0.10 -1.20; Cu(s) -1.25 -0.18 -1.08; Al(s) -0.01 2.03 -0.31; Al(s) 0.13 -2.14 0.17; Al(s) 3.40 -0.39 0.34"}}, "run_times": ["a search for a fragment's poses with the learned potential PET-MAD (124 atoms): 1,000 s on 16 vCPUs (Intel Xeon).", "a search for a step's saddles with the learned potential PET-MAD (124 atoms): 3,086 s on 16 vCPUs (Intel Xeon).", "rev-vdW-DF2 search for a saddle and its ends in our DFT code, with the learned potential PET-MAD choosing the steps (124 atoms): 1,693 s on 16 vCPUs (AMD EPYC).", "rev-vdW-DF2 relaxation of a slab in our DFT code (115 atoms): 109 s on 16 vCPUs (Intel Xeon).", "rev-vdW-DF2 single point on a slab in our DFT code, with a search for lower electronic states, 3 runs (115 to 124 atoms): 36 to 521 s each on 16 vCPUs (AMD EPYC).", "r²SCAN+rVV10 single point on a slab in our DFT code, with a search for lower electronic states, 2 runs (115 to 124 atoms): 228 to 439 s each on 16 vCPUs (AMD EPYC, Intel Xeon).", "optB88-vdW single point on a slab in our DFT code, with a search for lower electronic states, 2 runs (115 to 124 atoms): 74 to 135 s each on 16 vCPUs (AMD EPYC, Intel Xeon).", "RPBE single point on a slab in our DFT code, with a search for lower electronic states, 2 runs (115 to 124 atoms): 85 to 264 s each on 16 vCPUs (AMD EPYC, Intel Xeon).", "searches for saddles and their ends with a learned potential, and not DFT (124 atoms): 49 s on one shared H100.", "rev-vdW-DF2 force constants of an adsorbate by finite differences in our DFT code, 2 runs (124 atoms): 500 to 1,252 s each on 16 vCPUs (AMD EPYC, Intel Xeon)."]}